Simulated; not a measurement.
{"formula": "YZn3Ga2", "space_group": "C2/m", "property": "plasma frequency and Fermi velocity", "method": {"name": "r²SCAN", "program": "The DFT code and BoltzTraP2 26.3.1", "known_error": "In our tests on 28 metals, its plasma frequencies missed the measured ones by 13% in the median and were mostly too high, most of all in the magnets Fe and FeSn, at 1.7 and 2.6 times the measured."}, "notes": ["BoltzTraP2 interpolated the bands from 296 irreducible k-points. The sums over the Fermi surface are at 300 K, without spin–orbit coupling. The plasma frequency is Drude's, unscreened. All electrons are taken to have one mean free path λ, which isn't calculated. Correlations that make electrons heavier are left out."], "structure": {"cell": {"a": 15.124, "b": 4.12, "c": 7.527, "beta": 115.87}, "sites": [["Y", "4i", 0.1473, 0, 0.0735], ["Zn", "4i", 0.0349, 0, 0.3725], ["Zn", "4i", 0.3132, 0, 0.5413], ["Zn", "4i", 0.3926, 0, 0.2899], ["Ga", "4i", 0.1992, 0, 0.7089], ["Ga", "4i", 0.4798, 0, 0.8279]], "relaxed_in": "r²SCAN", "starting_structure": "a calculated one from the Alexandria database"}, "values": {"plasma_frequency_eV": 4.11, "rms_fermi_velocity_1e5_m_per_s": 7.55, "resistivity_times_mean_free_path_1e-16_ohm_m2": 23.1, "lowest_plasma_frequency_eV": 3.68, "highest_plasma_frequency_eV": 4.44, "resistivity_times_mean_free_path_along_best_axis_1e-16_ohm_m2": 19.8, "resistivity_times_mean_free_path_along_worst_axis_1e-16_ohm_m2": 27.4}, "ground_state": {"method": "r²SCAN", "program": "dft", "energy_above_hull_meV_per_atom": 60, "magnetic_order": "none"}, "notes_on_the_results": {"notes": ["The plasma frequency is 4.44 eV at 14° from a, 4.18 along b and 3.68 at 14° from the normal to the ab plane, with a root mean square of 4.11. On their own k-mesh, these sums have 0.20 states per eV and atom at the Fermi level.", "The resistivity times λ is 19.8 × 10⁻¹⁶ Ω m² at 18° from a, 23.3 along b and 27.4 at 18° from the normal to the ab plane, with a harmonic mean of 23.1."]}, "run_times": {"this_property": ["r²SCAN single point with band energies, 3 runs (12 atoms, 240 k-points): from 13 s (bands at 112 k-points) to 26 s (bands at 320 k-points) on 16 vCPUs (AMD EPYC), summing to 58 s.", "BoltzTraP2, band interpolation and Boltzmann transport, 2 runs (12 atoms, 4 bands): 7 s (112 irreducible k-points) and 8 s (296 irreducible k-points) on 4 vCPUs (AMD EPYC).", "Together these used 16 vCPU-minutes."]}}